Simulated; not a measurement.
{"formula": "TiPd", "space_group": "Pmma", "property": "relaxed structure and ground state", "method": {"name": "PBE", "program": "dft", "in_general": "The crystal is relaxed with density functional theory in a plane-wave PAW code, using PBE, a GGA functional, with spin. DFT starts from a learned potential's guess (PET-MAD or PET-OMat) where that lies near the starting structure, and from the starting structure too where the guess goes far. A few collinear magnetic orders are tried wherever a moment survives, and the relaxation keeps the starting symmetry unless such an order lowers it. All this is at 0 K, for perfectly ordered crystals, without zero-point energy, spin–orbit coupling, a Hubbard U or long-range dispersion forces."}, "values": {"volume_Å3_per_atom": 15.74, "density_g_per_cm3": 8.14, "formation_energy_eV_per_atom": -0.543, "band_gap_eV": 0.0, "magnetic_order": "none"}, "structure": {"cell": {"a": 4.591, "b": 2.799, "c": 4.9}, "sites": [["Ti", "2e", 0.25, 0, 0.2029], ["Pd", "2f", 0.25, 0.5, 0.6882]], "relaxed_in": "PBE", "starting_structure": "a calculated one from the Materials Project", "before_relaxation": {"space_group": "Pmma", "cell": {"a": 4.57, "b": 2.775, "c": 4.876}, "sites": [["Ti", "2e", 0.25, 0, 0.2025], ["Pd", "2f", 0.25, 0.5, 0.6866]]}}, "notes_on_the_results": {"notes": ["Relaxed TiPd: space group Pmma, 4 atoms in the primitive cell, 15.74 Å³ per atom, 8.14 g/cm³", "Neighbours: Ti has 8 Pd (4 at 2.74, 2 at 2.76 and 2 at 2.88 Å) and 4 Ti (2 at 2.80 and 2 at 3.04 Å) [anticuboctahedron]. Pd has 8 Ti (4 at 2.74, 2 at 2.76 and 2 at 2.88 Å) and 4 Pd (2 at 2.80 and 2 at 2.94 Å) [anticuboctahedron].", "Formation energy: −0.543 eV per atom, from hcp Ti (space group P6_3/mmc) and fcc Pd (space group Fm-3m).", "Magnetism: no moments. No lower state came from starting with parallel or opposed spins.", "Band gap (PBE): none, so it is a metal. The density of states at the Fermi level, averaged over about 0.1 eV, is 1.17 per eV per atom."]}, "run_times": {"this_calculation": ["PBE single point, 17 runs: from 4 s (4 atoms, 540 k-points, light settings) to 26 s (8 atoms, 270 k-points, spin-polarised, light settings) on 4 vCPUs, summing to 2.9 min.", "PBE relaxation (4 atoms, 600 k-points, 6 steps): 11 s on 4 vCPUs (Intel Xeon).", "PBE relaxation (4 atoms, 3,366 k-points, 5 steps): 26 s on 16 vCPUs (Intel Xeon).", "PBE single point with band energies (4 atoms, 672 k-points, bands at 540 k-points): 24 s on 4 vCPUs (Intel Xeon).", "Together these used 21 vCPU-minutes."]}}